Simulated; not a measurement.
{"formula": "VFe3Pt12", "space_group": "P4/mmm", "property": "magnetocrystalline anisotropy and orbital moments", "method": {"name": "r²SCAN with spin–orbit coupling, in the projected form, by second variation, summed by tetrahedra", "program": "dft", "known_error": "On 20 ferromagnetic metals in our tests, given their measured structures and orders, it had the measured easy direction for 16 and the anisotropy constant within a factor of two for 10, but another order can reverse its sign. r²SCAN has no unique form for spins that can tilt. On 60 random magnets with small cells, in the DFT code but with smearing, older PAW data and coarser k-meshes, the spin–orbit part in its multicollinear form, which we trust less, differed from the projected form's by a median of 21%, and had the other sign for 6. In the projected form, second variation came within 10% of self-consistent runs for 56 of the 58 of those that had both."}, "notes": ["In the calculated order, spins are opposed in all of the Fe1–Fe2 pairs at 3.82 Å and in none of the Fe1–Fe1 pairs at 3.89 Å. An element's sites are numbered as they come in the structure. The real crystal's pattern can be another.", "The anisotropy field is 2K/M, the magnetic hardness is √(K/μ₀M²), and the bound on the energy product is for a coercivity as large as that field.", "With so heavy an element, second variation can be a third off a self-consistent result.", "The anisotropy is for 0 K, and includes the dipolar energy. We haven't tested the orbital moments against measurements.", "The remaining notes are on the crystal's structure and ground state.", "r²SCAN can give a metal moments that are too large, or that the real one lacks, and can choose the wrong order."], "structure": {"cell": {"a": 3.894, "c": 15.492}, "sites": [["V", "1a", 0, 0, 0], ["Fe", "1b", 0, 0, 0.5], ["Fe", "2g", 0, 0, 0.2533], ["Pt", "1c", 0.5, 0.5, 0], ["Pt", "1d", 0.5, 0.5, 0.5], ["Pt", "2h", 0.5, 0.5, 0.2499], ["Pt", "4i", 0, 0.5, 0.1249], ["Pt", "4i", 0, 0.5, 0.3753]], "relaxed_in": "r²SCAN", "starting_structure": "a calculated one from the Alexandria database"}, "values": {"anisotropy_constant_MJ_per_m3": 0.8, "anisotropy_energy_meV_per_magnetic_atom": 0.29, "easy_axis": "c", "direction_is_clear_of_the_k_point_error": true, "anisotropy_field_T": 6.8, "magnetic_hardness_parameter": 3.38, "bound_on_the_energy_product_kJ_per_m3": 18, "spin_magnetisation_T": 0.3, "orbital_moments_μB": {"spins along c": {"V": 0.103, "Fe1": 0.044, "Fe2": 0.059, "Pt1": -0.041, "Pt2": 0.057, "Pt3": 0.064, "Pt4": 0.012, "Pt5": 0.005}, "spins along a": {"V": 0.079, "Fe1": 0.042, "Fe2": 0.048, "Pt1": -0.012, "Pt2": 0.028, "Pt3": 0.038, "Pt4": 0.019, "Pt5": 0.003}}}, "ground_state": {"method": "r²SCAN", "program": "dft", "energy_above_hull_meV_per_atom": 0, "magnetic_order": "ferrimagnetic"}, "notes_on_the_results": {"notes": ["Spin–orbit coupling is added to the collinear state by second variation. In r²SCAN the spin moments within atomic spheres are V 1.47, Fe1 −3.62, Fe2 3.60, Pt1 0.09, Pt2 −0.18, Pt3 0.21, Pt4 0.14 μB. The magnetic atoms are taken to be those of V, Fe1 and Fe2.", "The easy axis is c. Spins at right angles to it, along a, cost 0.294 meV per magnetic atom more, so K = 0.80 MJ/m³, to within about 0.08 from the k-points and how they are summed.", "In meV per magnetic atom, the energy along a less that along c is made of +0.42 from spin–orbit coupling in second variation with smearing, −0.06 from removing the smearing and −0.07 from the dipolar fields between the atoms (without a sample's shape). Half the change in each element's spin–orbit energy is V −0.05, Fe +0.08, Pt +0.52. That splits what two elements cause together equally between them, and would add up to the first part if second order were exact.", "Orbital moments are means over a site's atoms, projected on orthogonalised (Löwdin) atomic orbitals, in second variation, and positive where parallel to the atom's spin.", "The dipolar part is summed over the spin density of the run without spin–orbit coupling. It leaves out each atom's field on itself, taking an atom to be all the points that lie nearest to it.", "In its projected form, r²SCAN sees the spin density only along the direction that is being tested, so a tilt of the spins away from that direction has no exchange field.", "The finest k-mesh has 5,400 points. The directions' energies are summed on it by tetrahedra, which have no smearing but converge more slowly with the k-mesh. The density, the spin and orbital moments and the elements' shares have a Gaussian smearing of 0.1 eV. The PAW data and the cutoff, of 627 eV, are the defaults of the DFT code."]}, "run_times": {"this_property": ["r²SCAN single point (16 atoms, 200 k-points, spin-polarised): 54 s on 8 vCPUs (Intel Xeon).", "NumPy and SciPy, dipolar sum over the spin density: 10 s on 8 vCPUs (Intel Xeon).", "r²SCAN single point with force-theorem magnetic anisotropy, continued from the converged state, 2 runs (16 atoms, 200 k-points, spin-polarised): 6.4 min (1,600-point k-mesh for the non-self-consistent bands) and 15 min (5,400-point k-mesh for the non-self-consistent bands) on 8 vCPUs (Intel Xeon).", "Together these used 3.0 vCPU-hours."]}}